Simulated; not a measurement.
{"formula": "V6MnGa5", "space_group": "Cmmm", "property": "electric field gradients and quadrupole couplings", "method": {"name": "r²SCAN", "program": "dft", "known_error": "In our tests on 74 crystals, none a known magnet or with a U, 83 quadrupole couplings lay typically 10% from the measured ones, but small ones can be far off, and in four salts with nearly degenerate d orbitals Fe's Mössbauer splittings were mostly 1.6 to 3 times too large."}, "notes": ["The gradients are for atoms at rest. Vzz is the tensor's principal value of largest size. A coupling is the size of eQVzz/h, for the isotope's tabulated quadrupole moment Q (Stone, IAEA, INDC(NDS)-0833, 2021). A site's number counts its element's sites in the structure's order.", "The gradients are those of the magnetic state, whose order, uneven filling of the orbitals or slight distortion can give a site a gradient or an asymmetry that the structure's symmetry forbids. Where it makes a site's atoms differ, the largest is given. An NQR line leaves out the hyperfine field of that order, which would split it.", "The remaining notes are on the crystal's structure and ground state.", "r²SCAN can give a metal moments that are too large, or that the real one lacks, and can choose the wrong order.", "r²SCAN's large moments on V made several metals' volumes over 5% too large in our tests."], "caution": "Some of these results are doubtful; see the notes after them.", "values": {"sites": {"V1": {"Vzz_1e21_V_per_m2": -2.32, "asymmetry": 0.13, "isotope": "51V", "quadrupole_coupling_size_MHz": 2.92, "highest_NQR_line_MHz": 0.625}, "V2": {"Vzz_1e21_V_per_m2": 1.86, "asymmetry": 0.04, "isotope": "51V", "quadrupole_coupling_size_MHz": 2.33, "highest_NQR_line_MHz": 0.5}, "Mn": {"Vzz_1e21_V_per_m2": -6.2, "asymmetry": 0.01, "isotope": "55Mn", "quadrupole_coupling_size_MHz": 49.4, "highest_NQR_line_MHz": 14.8}, "Ga1": {"Vzz_1e21_V_per_m2": -9.47, "asymmetry": 0.18, "Vzz_axis": "along c", "isotope": "69Ga", "quadrupole_coupling_size_MHz": 39.2, "highest_NQR_line_MHz": 19.7}, "Ga2": {"Vzz_1e21_V_per_m2": -6.29, "asymmetry": 0.65, "Vzz_axis": "along c", "isotope": "69Ga", "quadrupole_coupling_size_MHz": 26.0, "highest_NQR_line_MHz": 13.9}, "Ga3": {"Vzz_1e21_V_per_m2": -8.12, "asymmetry": 0.09, "Vzz_axis": "along c", "isotope": "69Ga", "quadrupole_coupling_size_MHz": 33.6, "highest_NQR_line_MHz": 16.8}}}, "structure": {"cell": {"a": 3.997, "b": 10.504, "c": 8.063}, "sites": [["V", "4k", 0, 0, 0.2569], ["V", "8n", 0, 0.3364, 0.2507], ["Mn", "2b", 0.5, 0, 0], ["Ga", "2c", 0.5, 0, 0.5], ["Ga", "4i", 0, 0.1593, 0], ["Ga", "4j", 0, 0.1682, 0.5]], "relaxed_in": "r²SCAN", "starting_structure": "a calculated one from the Alexandria database"}, "ground_state": {"method": "r²SCAN", "program": "dft", "energy_above_hull_meV_per_atom": 12, "magnetic_order": "antiferromagnetic"}, "notes_on_the_results": {"notes": ["By Löwdin's projections, Ga1's p orbital along the axis of Vzz holds 1.04 electrons, and the two across it 0.74 each on average; Ga2's p orbital along the axis of Vzz holds 1.02 electrons, and the two across it 0.84 each on average; Ga3's p orbital along the axis of Vzz holds 1.03 electrons, and the two across it 0.76 each on average. These counts move charge from anions to cations, so they compare only between sites with like neighbours, and to about 0.03 electron. In our tests such counts followed large changes of a gradient, but not always those of about 10%.", "At V1, V2 and Mn, a coarser mesh of k-points may change the gradient by up to a quarter, or by 0.04 × 10²¹ V/m² where it is small."]}, "run_times": {"this_property": ["r²SCAN single point with electric field gradients, 2 runs (24 atoms, spin-polarised): 68 s (320 k-points) and 79 s (576 k-points) on 16 vCPUs (AMD EPYC).", "r²SCAN single point (24 atoms, 320 k-points, spin-polarised): 73 s on 16 vCPUs (AMD EPYC).", "Together these used 59 vCPU-minutes."]}}